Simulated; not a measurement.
{"material": "amorphous Ti₀.₈Mg₀.₂O₁.₈ on GaN", "family": "amorphous insulators on GaN and silicon carbide", "design": {"channel": "GaN", "host": "Ti", "guest": "Mg", "share": 0.2, "nitrogen": 0}, "what": "band alignment of amorphous Ti₀.₈Mg₀.₂O₁.₈ on GaN(0001)", "method": "The line-up is the mean of 10 stacks in r²SCAN, and the insulator's edges are the median of 6 vibrating cells in dielectric-dependent PBE0. All were quenched with the learned potential PET-MAD. The channel's edges are HSE06's, with spin–orbit coupling. The code is our DFT code, but for the channel's lattice and spin–orbit shift and the permittivity, which are VASP's. The interfaces are abrupt, with no interlayer. A stack has a gap if r²SCAN gives it over 0.3 eV at its one k-point. The others are averaged in, and the barriers are unsound if they are the majority. VASP is version 6.6.1, in our patched build r9 for the channel, and our patched build r10 for the permittivity. Stacks and cells of the glass are tested by their structures, with limits of our own, and those that fail are left out of the means. A stack fails if no chain of bonds leads through its insulator, if it holds a molecule of N₂, or if it partly crystallised. A cell of the glass fails for either of the last two reasons, and also counts as partly crystallised if neighbouring cations' bond-order vectors q₆ overlap by over 0.5 on average. One with a bond between two anions is also run in r²SCAN on 2×2×2 k-points, and fails unless it has a gap of at least 0.5 eV there. Any that fail several tests are counted under only one. The method's own check against measurements was made without these tests. In 4 of the 6 cells of the glass that count, the conduction edge passes over a different number of empty levels in the snapshot than at rest, so its shift with the vibrations is partly a change of level. PET-MAD gives forces in two ways, as the gradient of its energy and by a quicker direct prediction, which needn't agree with it. The glass alone was quenched with the gradient. The stacks, and the glasses in the method's own check against measurements, were quenched with the direct forces. On average, the middles of the stacks' films are 88% as dense as the glass. The optical permittivity is from r²SCAN in VASP.", "check_against_measurements": {"summary": "Barriers for holes were compared with 18 photoemission values from three groups, mostly of simple oxides on GaN. A change of insulator within one group's values was 0.63 eV off, against 1.03 eV for predicting no change, but among the metal oxides alone it was hardly better than predicting no change. Barriers for electrons failed the same check (1.6 eV off, no better than no change), and oxynitrides, the interface's own dipole and the other properties are unchecked.", "properties": {"barrier for holes": {"bar": "missed, with an error in a change of 0.63 eV, where 0.5 was allowed and predicting no change gives 1.03", "least_change_taken_as_resolved": "0.65 eV"}}, "failed": {"barrier for electrons": "an error in a change of 1.63 eV, against a bar of 0.50 and 1.60 for predicting no change"}}, "known_limit": "Against 12 measured cases on GaN and SiC, ten of this method's conduction edges were within about 0.8 eV, as often high as low. MgO's was about 3 eV too low, and that of an oxide of Al and Ti 1.5 eV too high. So a change in the barrier for electrons between insulators was no better than predicting none.", "caveats": ["By our own rule, a cell is partly crystallised if its cations' strongest Bragg peak is over half a perfect crystal's. Glassy ones have 0.15 to 0.4 of it, and some lie between.", "The hybrid's gaps of these glasses can miss those of real films by about 2 eV either way. Silica's is 9.9 eV against a measured 8.9 (Afanas'ev and Stesmans, 2000), and MgO's barriers on GaN are 2.3 eV for holes and 0.1 for electrons, against a measured 1.2 and 2.8 (Supardan and colleagues, 2019)."], "against_photoemission": "This very pair wasn't compared. In the check's TiO₂ on GaN, the insulator's conduction edge over the channel's valence edge is 0.53 eV above one group's measured value, and the barrier for holes is 0.34 eV above one group's measured value. This design may miss by another amount.", "percent_of_stacks_with_a_gap": 100.0, "channel_gap_ev": 3.154, "values": {"electron_barrier_ev": 0.801, "hole_barrier_ev": 1.191, "insulator_gap_ev": 5.147, "density_g_cm3": 3.216, "optical_permittivity": 4.229}, "standard_errors_of_sampling": {"electron_barrier_ev": 0.118, "hole_barrier_ev": 0.117, "insulator_gap_ev": 0.208, "density_g_cm3": 0.063, "optical_permittivity": 0.105}, "tests_of_the_structures": {"stacks": {"calculated": 10, "passed": 10}, "cells_of_the_glass": {"calculated": 6, "passed": 6}}, "definitions": "The barrier for holes is the channel's valence edge less the insulator's, and that for electrons is the insulator's conduction edge less the channel's. By our own rule, the glass's valence edge passes over one filled level for every 20 anions, which in oxides usually puts it 0.2 to 0.7 eV under the highest, and with nitrogen can put it further. Its conduction edge passes over up to as many empty levels that are spread over fewer than ten atoms.", "run_times": ["r²SCAN and HSE06 on the channel's crystal in our DFT code (4 atoms): 11 s on 16 vCPUs (Intel Xeon).", "melt and quench of the insulator on the channel with PET-MAD, 10 runs (289 atoms): 907 to 1,509 s each on 16 vCPUs (AMD EPYC, Intel Xeon).", "r²SCAN relaxation of the stack in our DFT code, 10 runs (379 atoms): 307 to 1,224 s each on 16 vCPUs (AMD EPYC, Intel Xeon).", "melt, quench and vibrations of the glass with PET-MAD, on its energy's gradient, 6 runs (112 atoms): 3,389 to 3,676 s each on 4 vCPUs (AMD EPYC).", "r²SCAN relaxation of the glass in our DFT code, 6 runs (112 atoms): 156 to 773 s each on 16 vCPUs (AMD EPYC).", "levels of the glass in our DFT code, once with HSE06 and twice with dielectric-dependent PBE0, 6 runs (112 atoms): 313 to 593 s each on 16 vCPUs (AMD EPYC, Intel Xeon)."]}